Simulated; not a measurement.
{"fragment": "CHCHC", "formula": "C3H2", "face": "Mo(110)", "about": "Part of a network of reactions for the thermal atomic layer deposition of Mo on itself. The slab was cut from the crystal at rev-vdW-DF2's lattice (a = 3.149 Å), and is 6.7 Å thick, with its lowest 50% of atoms held. In rev-vdW-DF2's tests of this slab with Cl, CO and an adatom, a finer k-mesh than the energies' moved an energy of adsorption by up to 0.03 eV (1.5%), a wider cell (where the site was the same) by 0.02 eV (0.8%), and more held layers by 0.02 eV (0.9%), where the percentages are of those energies' mean size. ", "method": "Plane-wave PAW DFT. rev-vdW-DF2 made the structures and vibrations, from starts that learned potentials proposed, and r²SCAN+rVV10, optB88-vdW and RPBE are single points on those structures. optB88-vdW is close kin to rev-vdW-DF2, so their agreement shows little, and RPBE has no dispersion, so it binds large fragments too weakly. A star marks what is adsorbed. Each fragment is alone in its cell on a clean face, where a film that grows is crowded and rough. Energies are electronic, with no zero-point energy unless they say so. The slab is Mo64, with its lowest 32 atoms held, in a cell of 1.12 nm² by 22.5 Å, with a dipole correction. Its k-mesh is 2×2 shifted for structures and 3×3 for energies, which are extrapolated from a Gaussian smearing of 0.2 eV. Each energy had a search for lower electronic states. rev-vdW-DF2's also tested for a magnet, and the other methods have spin only where it found one. Free molecules and solids were relaxed in rev-vdW-DF2 too, in cells and meshes of their own, and each method has one cutoff for them and the slab. Atoms count as bonded within 1.22 times the sum of their covalent radii plus 0.1 Å, and hollows of different stacking aren't told apart. Wavenumbers are with the slab held still, so by the reduced mass the stretch of a bond to one of its atoms is too low, by up to about half where that atom is much the lighter.", "search": "The learned potential PET-MAD relaxed 112 starts, which were made by docking it at random sites. It then tried 64 changes to the lowest. Another learned potential relaxed 144 more starts. DFT relaxed 3 of the proposed structures.", "known_errors": ["Against 9 binding energies of H, O and small molecules on Ru, Rh and Ir, derived from measurements, the mean absolute error was 0.33 eV (29% of the mean size) in rev-vdW-DF2, 0.49 (43%) in r²SCAN+rVV10, 0.33 (29%) in optB88-vdW and 0.29 (25%) in RPBE. In rev-vdW-DF2, all of them were too strong. RPBE's error is mostly that of NH₃ and two alkanes, which it binds too weakly or not at all. In rev-vdW-DF2, 7 differences between them of over 0.2 eV (0.61 on average) were 25% off, and 100% had the right sign. So rev-vdW-DF2 missed our pass mark (0.2 eV and 25%, with differences under 50% off and 85% right in sign). Trends between faces are barely tested. No measured case had a halogen, a precursor or a large ligand, or was on Mo or a compound.", "A random 75 early fragments were searched again, about three times as hard and from another seed. In rev-vdW-DF2 that found a state over 0.1 eV lower (3% of a mean formation energy) in 6 of them, by at most 0.8 eV. The larger ones among them had had about 50 to 65 starts on PET-MAD, where later ones have 112."], "first_starts_that_became_something_else_on_PET-MAD": {"cyclo[CCHCH]*": 1}, "formation_energy_eV": {"reaction": "3 CH4(g) → CHCHC* + 5 H2(g)", "rev-vdW-DF2": 2.13, "r²SCAN+rVV10": 2.37, "optB88-vdW": 2.23, "RPBE": 3.2, "range": "1.07 eV, 43% of their mean size (0.24 eV without RPBE)", "signs": "agree"}, "in_rev-vdW-DF2": {"bonded": "C to 4 Mo; C to 2 Mo; C to 3 Mo", "bonds_to_the_slab_Å": {"C1–Mo(s)": [2.04, 2.12, 2.31, 2.47], "C2–Mo(s)": [2.39, 2.49], "C4–Mo(s)": [2.17, 2.3, 2.33]}, "own_bonds_Å": {"C1–C2": 1.44, "C2–H3": 1.1, "C2–C4": 1.43, "C4–H5": 1.11}, "bader_charge_e": -1.57, "bader_charges_e": {"C1": -0.9, "C2": -0.13, "H3": 0.06, "C4": -0.66, "H5": 0.06}, "work_function_eV": {"clean": 4.84, "with_it": 4.5}, "d_band_centre_of_the_bonded_atoms_when_clean_eV": -0.21, "largest_move_of_a_slab_atom_Å": 0.23, "wavenumbers_cm-1": "184 265 293 355 395 429 570 724 839 975 1134 1151 1256 2900 2976", "poses_and_their_eV_above_it_on_the_structures_mesh": [["C to 4 Mo; C to 2 Mo; C to 3 Mo", 0.0], ["C to 3 Mo (×2); C to 1 Mo", 0.17], ["C to 3 Mo (×3)", 0.23]], "structure_Å": "C1 0.00 0.00 1.13; C2 0.25 -1.05 2.08; H3 0.42 -0.84 3.14; C4 0.20 -2.40 1.60; H5 0.28 -3.18 2.39; Mo(s) -1.20 -1.40 0.08; Mo(s) -1.85 1.23 0.05; Mo(s) 1.65 -1.29 0.16; Mo(s) 0.91 1.43 0.00; Mo(s) -0.08 -3.88 0.04"}, "run_times": ["a search for a fragment's poses with the learned potential PET-MAD (69 atoms): 236 s on 16 vCPUs (AMD EPYC).", "relaxations with a learned potential, and not DFT (69 atoms): 17 s on one shared H100.", "rev-vdW-DF2 relaxation of a slab, 4 runs (64 to 69 atoms): 29 to 106 s each on 16 vCPUs (AMD EPYC).", "rev-vdW-DF2 single point on a slab, with a search for lower electronic states, 3 runs (64 to 69 atoms): 19 to 270 s each on 16 vCPUs (AMD EPYC).", "r²SCAN+rVV10 single point on a slab, with a search for lower electronic states, 2 runs (64 to 69 atoms): 123 to 164 s each on 16 vCPUs (AMD EPYC).", "optB88-vdW single point on a slab, with a search for lower electronic states, 2 runs (64 to 69 atoms): 37 to 48 s each on 16 vCPUs (AMD EPYC).", "RPBE single point on a slab, with a search for lower electronic states, 2 runs (64 to 69 atoms): 32 to 41 s each on 16 vCPUs (AMD EPYC).", "rev-vdW-DF2 force constants of an adsorbate by finite differences in the DFT code (69 atoms): 502 s on 16 vCPUs (AMD EPYC)."]}